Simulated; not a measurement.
{"formula": "Ta3NbFe8", "space_group": "R3m", "property": "magnetic ground state among collinear orders", "method": {"name": "r²SCAN", "program": "dft", "known_error": "On metals of V to Ni other than oxides and halides in our tests, it told rightly whether a magnet has a net moment or is an antiferromagnet in 82 of 96, made strong magnets' net moments 14% too large on average, and gave moments to 13 of 22 that have no magnetic order. Its competing phases and elements may have used any of our builds. Put on one zero, their energies agreed within 0.13 meV per atom in nine of ten, but about one magnetic run in fifty ended in another state."}, "notes": ["The moments are spins alone, and a site's is that within a sphere whose radius is about 0.4 of its atom's shortest bond.", "A label such as Ta1 counts that element's sites, in the structure's order.", "The values with spin–orbit coupling rest on a further run, with no atom moved and the spins started along c. All the others leave it out.", "The polarisation is averaged over about 0.1 eV.", "Moments that are too large can reverse the polarisation's sign, as they do in iron.", "r²SCAN puts the magnetic metals Cr, Fe and Co too low in energy beside many of their compounds, so one that has been made can seem unstable, most of all where that element is among its competing phases.", "In our tests r²SCAN made most magnetic metals' net moments too large, a few by over half. A weak moment can be several times too large, and even a large one may not be real."], "caution": "Some of these results are doubtful; see the notes after them.", "values": {"magnetic_order": "ferromagnetic", "kind_of_order_is_decided_in_this_method": true, "net_moment_μB_per_formula_unit": 16.99, "magnetisation_T": 1.22, "site_moments_μB": {"Ta1": -0.25, "Ta2": -0.32, "Ta3": -0.29, "Nb": -0.1, "Fe1": 2.45, "Fe2": 2.39, "Fe3": 2.42, "Fe4": 2.42}, "spin_polarisation_at_fermi_level_percent": 42, "with_spin_orbit": {"sizes_of_spin_moments_μB": {"Ta": 0.29, "Fe": 2.4}, "net_spin_moment_μB_per_formula_unit": 16.8}, "without_it_on_the_same_k_points": {"sizes_of_spin_moments_μB": {"Ta": 0.29, "Fe": 2.4}, "net_spin_moment_μB_per_formula_unit": 16.89}, "list_of_orders": [{"order": "parallel spins", "energy_meV_per_magnetic_atom": 0}, {"order": "spins opposed in none of the Fe2–Fe4 pairs at 2.42 Å, none of the Fe2–Fe3 pairs at 2.42 Å, all of the Fe1–Fe4 pairs at 2.43 Å and none of the Fe1–Fe3 pairs at 2.43 Å", "energy_meV_per_magnetic_atom": 12.7}, {"order": "spins opposed in none of the Fe2–Fe4 pairs at 2.42 Å, none of the Fe2–Fe3 pairs at 2.42 Å, none of the Fe1–Fe4 pairs at 2.43 Å and all of the Fe1–Fe3 pairs at 2.43 Å", "energy_meV_per_magnetic_atom": 17.5}, {"order": "spins opposed in all of the Fe2–Fe4 pairs at 2.42 Å, none of the Fe2–Fe3 pairs at 2.42 Å, none of the Fe1–Fe4 pairs at 2.43 Å and none of the Fe1–Fe3 pairs at 2.43 Å", "energy_meV_per_magnetic_atom": 22}]}, "structure": {"cell": {"a": 4.854, "c": 23.778}, "sites": [["Ta", "3a", 0, 0, 0], ["Ta", "3a", 0, 0, 0.1254], ["Ta", "3a", 0, 0, 0.501], ["Nb", "3a", 0, 0, 0.6255], ["Fe", "3a", 0, 0, 0.3129], ["Fe", "3a", 0, 0, 0.813], ["Fe", "9b", 0.1665, 0.8335, 0.3967], ["Fe", "9b", 0.1669, 0.8331, 0.896]], "relaxed_in": "r²SCAN", "starting_structure": "a guess, made by putting other elements into another crystal's structure, and relaxing or resizing it with learned potentials"}, "ground_state": {"method": "r²SCAN", "program": "dft", "energy_above_hull_meV_per_atom": 4}, "notes_on_the_results": {"notes": ["By their coarse meshes of k-points, the list's energies can be several meV off.", "The opposed moments on Ta are too small to count in the order's name, and over 0.5 μB they would make it ferrimagnetic.", "This is the lowest state found from 26 collinear starts. The list's distances and energies, per Fe, are from rougher runs with fewer k-points, on the structure relaxed from parallel spins. With the two compared states relaxed and with the full k-points, the best other state lies 8.7 meV per Fe higher. The best other state turns over less often than the simplest orders do, as with two layers up and two down, or unevenly, as with one spin in four. Against parallel spins, the lowest of the simplest lies at +29 meV per Fe with the full k-points. The list leaves out further states, from +22 up."]}}